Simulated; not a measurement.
{"formula": "FeNi3", "space_group": "Pm-3m", "property": "the elastic constants, and the bulk, shear and Young's moduli", "method": {"name": "small strains, starting from the crystal as relaxed in MS2", "program": "VASP 6.6.1", "run_in": "MS2", "as_run": ["VASP strained the relaxed crystal, in MS2."], "in_general": "The cell is strained slightly along each independent direction, its atoms are relaxed, and the elastic constants are read from the stresses, in the ground state's own method and magnetic order. The moduli are Hill's means for a dense polycrystal at 0 K. They say how a perfect crystal gives at first, and nothing of when it yields or breaks. Our DFT code, VASP or ABINIT gives the forces and stresses, and our own scripts fit the constants to them. Outside our DFT code they also relax the atoms, and they correct VASP's stress for its cutoff.", "caveats": ["In our tests on magnetic metals, MS2's runs in VASP on one structure settled in states up to 0.17 eV per atom apart."]}, "notes": ["VASP strained the relaxed crystal, in MS2."], "values": {"bulk_modulus_in_GPa": 214, "shear_modulus_in_GPa": 102, "Young's_modulus_in_GPa": 265}, "structure": {"cell": {"a": 3.5}, "sites": [["Fe", "1a", 0, 0, 0], ["Ni", "3c", 0, 0.5, 0.5]], "relaxed_in": "MS2", "starting_structure": "a measured one from the Crystallography Open Database"}, "notes_on_the_results": {"notes": ["Elastic constants in GPa (atoms relaxed under strains of about 2%): C₁₁ = 297, C₁₂ = 173, C₄₄ = 143.", "A polycrystal, by Hill's mean: bulk modulus 214 GPa, shear modulus 102 GPa, Young's modulus 265 GPa, Poisson's ratio 0.29."]}, "run_times": {"this_calculation": ["The learned potential PET-OMat, finite-difference Hessian to precondition DFT's relaxation, 3 runs (4 atoms): 1 s each on 4 vCPUs (AMD EPYC), summing to 3 s.", "VASP, MS2 relaxation in a fixed cell for the elastic constants, 2 runs (4 atoms, 21×21×21 k-mesh, spin-polarised, 1 step): 29 to 30 min each on 32 vCPUs (AMD EPYC).", "VASP, MS2 relaxation in a fixed cell for the elastic constants (4 atoms, 21×21×21 k-mesh, spin-polarised, 1 step): 7.1 min on 16 vCPUs (AMD EPYC).", "Together these used 33 vCPU-hours."]}}